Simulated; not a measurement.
{"formula": "In4SnSe7", "space_group": "Pmn2_1", "property": "band gap", "method": {"name": "HSE06, without phonons or spin–orbit coupling, but for the values that name the coupling", "program": "dft", "known_error": "In our tests on 150 semiconductors to which it gave 1 to 4 eV, HSE06 missed the measured gap by 0.3 eV on average, and was up to about 1 eV too narrow in ionic ones."}, "notes": ["The change that spin–orbit coupling makes to the gap is from HSE06 made self-consistent with it.", "Coordinates of k are in the reciprocal axes of the conventional cell."], "caution": "The crystal's structure or ground state is in some doubt; see the notes after the results.", "structure": {"cell": {"a": 16.067, "b": 6.985, "c": 6.542}, "sites": [["In", "4b", 0.1227, 0.1564, 0], ["In", "4b", 0.2462, 0.6766, 0.0014], ["Sn", "2a", 0, 0.4536, 0.5313], ["Se", "2a", 0, 0.3805, 0.106], ["Se", "4b", 0.1124, 0.1615, 0.5961], ["Se", "4b", 0.1123, 0.8178, 0.1345], ["Se", "4b", 0.2341, 0.6858, 0.5988]], "relaxed_in": "r²SCAN+rVV10", "starting_structure": "a calculated one from the Alexandria database"}, "values": {"band_gap_eV": 2.29, "gap_type": "indirect", "valence_top_at": "zone-boundary point k = (0, 0.5, 0)", "conduction_bottom_at": "Γ", "least_direct_gap_eV": 2.34, "least_direct_gap_at": "Γ", "band_gap_with_spin_orbit_eV": 2.26, "gap_type_with_spin_orbit": "direct, or nearly so", "least_direct_gap_with_spin_orbit_eV": 2.26}, "ground_state": {"method": "r²SCAN+rVV10", "program": "dft", "energy_above_hull_meV_per_atom": 32, "band_gap_eV": 1.78, "band_gap_with_spin_orbit_eV": 1.76, "magnetic_order": "none"}, "notes_on_the_results": {"notes": ["The remaining notes are on the crystal's structure and ground state.", "Another structure of this formula, one built by analogy with a form of Ga₄SnSe₇, in space group Pc, lies 10 meV per atom below the crystal."]}, "run_times": {"this_property": ["HSE06 single point with band energies (24 atoms, 18 k-points, bands at 6 k-points): 75 s on 32 vCPUs (Intel Xeon).", "HSE06 single point with band energies (24 atoms, 9 k-points, bands at 3 k-points): 70 s on 16 vCPUs (Intel Xeon).", "HSE06+SOC single point with band energies (24 atoms, 9 k-points, bands at 3 k-points): 8.6 min on 32 vCPUs (Intel Xeon).", "Together these used 5.5 vCPU-hours."]}}